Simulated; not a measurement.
{"formula": "ICl", "space_group": "P2_1/c", "property": "Bader charges", "method": {"name": "r²SCAN+rVV10, with Bader's analysis of the density", "program": "our DFT code", "known_error": "In our tests on over 100 crystals, our DFT code's and VASP's mean charges of an element differed by 0.01 e in the median, and by about 0.3 e at most, in perchlorates, where our DFT code's match a calculation with all the electrons."}, "notes": ["Sites are numbered by element in the order of the structure's list, and are given only where an element's atoms differ by 0.05 e or more.", "A Bader charge is not an oxidation state: in a salt it's usually smaller, and in an alloy it also counts how the atoms share the space.", "Our own script averages the atoms' charges, and gives any maximum of the density on a bond between two like atoms of a non-metal or metalloid to those atoms.", "The values leave out spin–orbit coupling.", "The remaining notes are on the crystal's structure and ground state.", "The gap of a halide in r²SCAN+rVV10 is typically 25 to 35% too narrow, by our tests."], "caution": "The crystal's structure or ground state is in some doubt; see the notes after the results.", "structure": {"cell": {"a": 11.873, "b": 4.282, "c": 11.72, "beta": 116.43}, "sites": [["I", "4e", 0.1859, 0.1255, 0.1104], ["I", "4e", 0.2933, 0.6259, 0.8667], ["Cl", "4e", 0.091, 0.1452, 0.3835], ["Cl", "4e", 0.4679, 0.6461, 0.3455]], "relaxed_in": "r²SCAN+rVV10", "starting_structure": "a measured one from the Crystallography Open Database"}, "values": {"mean_charges_e": {"I": 0.41, "Cl": -0.41}, "charges_of_unlike_sites_e": {"I1": 0.25, "I2": 0.57}, "mean_basin_volumes_Å3": {"I": 37.0, "Cl": 29.7}}, "ground_state": {"method": "r²SCAN+rVV10", "program": "our DFT code", "energy_above_hull_meV_per_atom": 0, "magnetic_order": "none"}, "notes_on_the_results": {"notes": ["The remaining notes are on the crystal's structure and ground state.", "Its volume ends 7% smaller than in the measured structure from which it began. The calculation leaves out thermal and zero-point expansion.", "Only estimates put some other structures of this formula higher, so one may still be lower. They rest partly on a stored DFT result in our DFT code's r²SCAN+D3, shifted by a fit to the scale of our DFT code's r²SCAN+rVV10, and partly on a structure that a learned potential relaxed, and DFT didn't."]}, "run_times": {"this_property": ["Our DFT code, r²SCAN+rVV10 single point with Bader charges (16 atoms, 84 k-points): 18 s on 16 vCPUs (AMD EPYC)."]}}